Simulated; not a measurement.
{"molecule": "Ti(C5Me5)H3", "what": "How trihydrido(pentamethylcyclopentadienyl)titanium ionises, takes up an electron and breaks into ions, in the gas", "formula": "C10H18Ti", "ligands": {"C5Me5": "pentamethylcyclopentadienyl"}, "about": "Each species is calculated as one molecule in vacuum, in its lowest form found. Molecules are chosen to fill series, and some have never been made.", "series": ["The ions of TiH3X, in the gas", "Ions by the loss of X from TiH3X, in the gas", "Ions by the loss of H from TiH3X, in the gas"], "method": {"program": "PySCF 2.15.1, with density fitting. Our own code converges most of its orbitals, by direct minimisation, moves the atoms, and does some of its sums in a faster order.", "structures": "Relaxed in ωB97X-D3(BJ) and def2-TZVP (def2-SVP on C and H past 12 atoms), with core potentials beyond Kr, and with diffuse s and p functions for an anion. Differences of its forces gave the harmonic vibrations. Hirshfeld's charges and spins rest on spherical, spin-restricted Hartree–Fock atoms in their ground configurations, with fractional fillings.", "search": "A neutral's shapes, conformers and spins were searched with the learned potential OrbMol-v2, and then with DFT. Each ion was relaxed in its likely spins, first in def2-SVP, from the neutral's structure, from forms that the potential proposed and, with up to 8 atoms, from stretched and bent ones. It's the lowest form that any start reached, even if its bonds changed. Other isomers weren't searched for, and may lie lower.", "energies": "Differences of single points on those structures, with all electrons and scalar relativity (X2C), in x2c-TZVPPall with diffuse s, p and d functions (on H, x2c-TZVPall with a diffuse s). Each electronic state is the lowest found in ωB97X-D3(BJ), and the other methods start from it. Open shells are unrestricted, and so is a singlet where that was found to lower it. The main method is ωB97M-V, whose VV10 term is added after convergence, and B2GP-PLYP is a double hybrid. Each species has the spin that is lowest in ωB97M-V, unless all three other functionals put another lower. PBE0, and r²SCAN more so, tend to spread a hole or an extra electron too widely, which makes such ions too stable. An anion counts only if it holds its electron, in ωB97M-V and at its own structure, since the energy of one that doesn't depends on the basis.", "shared_terms": "Every method's value includes the same spin–orbit shift, from two-component X2C with Boettger's screening, in a split-valence basis, with 30% exact and 70% non-collinear Slater exchange, whose spin part is scaled where a transition metal's spin would otherwise change. In tests that scaling itself lowered a state by up to 0.14 eV (2% of an ionisation energy), and which states had it isn't recorded. The shift can also miss much of a degenerate level's lowering, which matters most in small radicals of heavy metals. Adiabatic values and thresholds are for 0 K, with the same unscaled zero-point energies. Vertical ones have none. An affinity is positive where the anion lies below the neutral.", "neutrals_whose_search_was_refined_in_PBE0-D3(BJ)_in_dft": ["Ti(C5Me5)H3", "TiH3", "C5Me5", "Ti(C5Me5)H2"]}, "checks_against_measurements": ["On 24 measured vertical ionisation energies of transition metals' compounds (d⁰ and d¹⁰ halides and oxides, metallocenes and two carbonyls), ωB97M-V is off by a mean of 0.22 eV (2.3%), which passes the limit of 5% that was set beforehand, as do its trends. It had no case like this one, so this counts as unchecked.", "On 23 measured adiabatic ionisation energies of transition metals' compounds (small oxides, carbonyls, Cp compounds and three monofluorides), ωB97M-V is off by a mean of 0.22 eV (2.9%), which passes the limit of 5% that was set beforehand, as do its trends. It had no case like this one, so this counts as unchecked.", "On 36 measured adiabatic electron affinities of transition metals' compounds (mostly oxides and carbonyls, with only two halides), ωB97M-V is off by a mean of 0.20 eV (9.8%), which passes the limit of 12% that was set beforehand, as do its trends. It had no case like this one, so this counts as unchecked.", "On 14 measured vertical detachment energies (two thirds of them of metal halides' closed-shell anions), ωB97M-V is off by a mean of 0.13 eV (2.7%), but that is too few to judge. It gave no value for 1 more. Its mean signed error is -2.0%, and its largest is 0.22 eV. Its differences between related molecules are 17% off, and 5 of the 5 that are clearly not zero have the right sign. The other methods' mean errors are PBE0-D3(BJ) 11.1% on 14, r²SCAN-D4 15.0% on 14, B2GP-PLYP-D3(BJ) 5.4% on 14, CCSD(T) 1.2% on 14.", "On 16 measured thresholds of dissociative ionisation (of halomethanes, three hydrides and three carbonyls), ωB97M-V is off by a mean of 0.25 eV (2.1%), which passes the limit of 3% that was set beforehand, as do its trends. It had no case like this one, so this counts as unchecked.", "Vertical affinities and the other thresholds have no check of their own."], "check_of_the_search": "120 of these molecules, of up to 25 atoms, were drawn at random and calculated again from other starts, with twice the search. Of 63 main-group ones, 59 kept their ionisation energies and adiabatic affinity within 0.05 eV (about 0.5% of an ionisation energy), and in 1 a value changed by over 0.2 eV or only one search found the ion. Of 57 with a transition metal, 54 kept their ionisation energies and adiabatic affinity within 0.05 eV (about 0.5% of an ionisation energy), and in none a value changed by over 0.2 eV or only one search found the ion.", "check_in_a_second_code": "Psi4 1.11 repeated ωB97M-V's single points for 56 small molecules drawn at random, from its own first guess and with no search for the electronic state. Of 99 adiabatic ionisation energies and affinities, 88 agree within 0.02 eV (about 0.2% of an ionisation energy, or 1% of an affinity), and 9 differ by over 0.1 eV. In 8 of those Psi4's total energies are the higher, as they would be if it stopped in a higher state. The median difference is 0.3 meV. ", "doubts": ["For 53 smaller compounds of Ti(IV), ωB97M-V's adiabatic affinities were a median 0.24 eV (14%) above CCSD(T)'s, its covalent bond energies 0.31 eV (8%) below, and its thresholds of attachment 0.37 eV (15%) below. The double hybrid's medians were within about 0.1 eV."], "ionisation": {"vertical_ionisation_energy": {"eV": {"ωB97M-V": 8.44, "PBE0-D3(BJ)": 8.31, "r²SCAN-D4": 8.2, "B2GP-PLYP-D3(BJ)": 8.53}, "agreement": "They agree on its sign, and span 0.33 eV (4% of ωB97M-V's).", "of_which_eV": {"spin–orbit": 0.0}}, "adiabatic_ionisation_energy": {"the_ion_is": "rearranged", "eV": {"ωB97M-V": 7.07, "PBE0-D3(BJ)": 7.0, "r²SCAN-D4": 7.1, "B2GP-PLYP-D3(BJ)": 7.33}, "agreement": "They agree on its sign, and span 0.33 eV (5% of ωB97M-V's).", "of_which_eV": {"zero-point": 0.13, "spin–orbit": 0.0}}, "the_ion's_relaxation_from_the_neutral's_structure_in_ωB97M-V_eV": -1.5, "the_orbital_that_is_emptied_in_ωB97M-V": {"percent_on": {"C 2p": 72, "Ti 3d": 16, "H 1s": 10}, "rms_radius_Å": 1.9, "without_that_electron_it_is_a": "doublet"}, "notes": ["Ti(C5Me5)H3⁺ has 1 new C–H contact at a bonding distance (1.14 Å).", "A spectrum is unlikely to show the adiabatic value, since that form is so unlike the neutral, and a barrier may lie between them."]}, "attachment": {"vertical_electron_affinity": {"eV": {"ωB97M-V": 0.61, "PBE0-D3(BJ)": 0.52, "r²SCAN-D4": 0.45, "B2GP-PLYP-D3(BJ)": 0.32}, "agreement": "They agree on its sign, and span 0.29 eV (48% of ωB97M-V's).", "of_which_eV": {"spin–orbit": 0.0}}, "adiabatic_electron_affinity": {"eV": {"ωB97M-V": 1.09, "PBE0-D3(BJ)": 0.98, "r²SCAN-D4": 0.89, "B2GP-PLYP-D3(BJ)": 0.78}, "agreement": "They agree on its sign, and span 0.31 eV (28% of ωB97M-V's).", "of_which_eV": {"zero-point": 0.13, "spin–orbit": 0.0}}, "anion's_vertical_detachment_energy": {"eV": {"ωB97M-V": 1.33, "PBE0-D3(BJ)": 1.2, "r²SCAN-D4": 1.09, "B2GP-PLYP-D3(BJ)": 0.99}, "agreement": "They agree on its sign, and span 0.34 eV (26% of ωB97M-V's).", "of_which_eV": {"spin–orbit": 0.0}}, "the_ion's_relaxation_from_the_neutral's_structure_in_ωB97M-V_eV": -0.35, "the_extra_electron's_orbital_in_the_relaxed_anion_in_ωB97M-V": {"percent_on": {"Ti 3d": 89, "C 2p": 5}, "rms_radius_Å": 1.3, "without_that_electron_it_is_a": "singlet"}}, "breaking": {"a_threshold_is": "The least energy that an electron has to bring, for two parts at rest in their lowest forms. An ion can appear later than that, since no barrier or rate of breaking is calculated, and attachment happens only at the molecule's resonances, which aren't calculated either. A negative threshold means that the step gives out energy. To break a bond into neutrals or an ion pair, an electron usually has to excite the molecule first, which can take several eV more than the energy given. Only the breaks that are listed were calculated, and another, such as one within a ligand or the loss of H2 or HX, may need less.", "breaks": [{"parts": [{"species": "TiH3", "name": "titanium trihydride", "spins": {"TiH3": "doublet", "TiH3⁺": "triplet", "TiH3⁻": "triplet"}, "in_ωB97M-V_eV": {"adiabatic ionisation energy, to TiH3⁺ (rearranged)": 7.07, "adiabatic electron affinity": 1.21}, "notes": ["TiH3⁺ has 1 new H–H contact at a bonding distance (0.77 Å).", "In the search's def2-SVP, the lowest form with the neutral's bonds is a triplet 3.1 eV higher, which may not be a minimum."]}, {"species": "C5Me5", "name": "pentamethylcyclopentadienyl radical", "spins": {"C5Me5": "doublet", "C5Me5⁺": "triplet", "C5Me5⁻": "singlet"}, "in_ωB97M-V_eV": {"adiabatic ionisation energy": 6.84, "adiabatic electron affinity": 1.26}}], "thresholds": [{"bond dissociation energy at 0 K": "Ti(C5Me5)H3 → TiH3 + C5Me5", "eV": {"ωB97M-V": 3.79, "PBE0-D3(BJ)": 3.83, "r²SCAN-D4": 3.92, "B2GP-PLYP-D3(BJ)": 4.27}, "agreement": "They agree on its sign, and span 0.48 eV (13% of ωB97M-V's).", "of_which_eV": {"zero-point": -0.25, "spin–orbit": 0.0}}, {"dissociative ionisation": "e⁻ + Ti(C5Me5)H3 → TiH3⁺ (rearranged) + C5Me5 + 2 e⁻", "eV": {"ωB97M-V": 10.86, "PBE0-D3(BJ)": 10.87, "r²SCAN-D4": 11.12, "B2GP-PLYP-D3(BJ)": 11.27}, "agreement": "They agree on its sign, and span 0.41 eV (4% of ωB97M-V's).", "of_which_eV": {"zero-point": -0.14, "spin–orbit": 0.0}, "dissociation_energy_of_Ti(C5Me5)H3⁺_into_these_in_ωB97M-V_eV": 3.79}, {"dissociative ionisation": "e⁻ + Ti(C5Me5)H3 → TiH3 + C5Me5⁺ + 2 e⁻", "eV": {"ωB97M-V": 10.63, "PBE0-D3(BJ)": 10.53, "r²SCAN-D4": 10.52, "B2GP-PLYP-D3(BJ)": 10.98}, "agreement": "They agree on its sign, and span 0.46 eV (4% of ωB97M-V's).", "of_which_eV": {"zero-point": -0.23, "spin–orbit": 0.0}, "dissociation_energy_of_Ti(C5Me5)H3⁺_into_these_in_ωB97M-V_eV": 3.57}, {"dissociative attachment": "e⁻ + Ti(C5Me5)H3 → TiH3⁻ + C5Me5", "eV": {"ωB97M-V": 2.59, "PBE0-D3(BJ)": 2.65, "r²SCAN-D4": 2.78, "B2GP-PLYP-D3(BJ)": 3.18}, "agreement": "They agree on its sign, and span 0.59 eV (23% of ωB97M-V's).", "of_which_eV": {"zero-point": -0.34, "spin–orbit": 0.0}, "dissociation_energy_of_Ti(C5Me5)H3⁻_into_these_in_ωB97M-V_eV": 3.68}, {"dissociative attachment": "e⁻ + Ti(C5Me5)H3 → TiH3 + C5Me5⁻", "eV": {"ωB97M-V": 2.53, "PBE0-D3(BJ)": 2.64, "r²SCAN-D4": 2.76, "B2GP-PLYP-D3(BJ)": 2.95}, "agreement": "They agree on its sign, and span 0.42 eV (17% of ωB97M-V's).", "of_which_eV": {"zero-point": -0.3, "spin–orbit": 0.0}, "dissociation_energy_of_Ti(C5Me5)H3⁻_into_these_in_ωB97M-V_eV": 3.63}, {"ion pair": "e⁻ + Ti(C5Me5)H3 → TiH3⁻ + C5Me5⁺ + e⁻", "eV": {"ωB97M-V": 9.43, "PBE0-D3(BJ)": 9.35, "r²SCAN-D4": 9.38, "B2GP-PLYP-D3(BJ)": 9.89}, "agreement": "They agree on its sign, and span 0.54 eV (6% of ωB97M-V's).", "of_which_eV": {"zero-point": -0.32, "spin–orbit": 0.0}}]}, {"parts": [{"species": "Ti(C5Me5)H2", "name": "dihydrido(pentamethylcyclopentadienyl)titanium", "spins": {"Ti(C5Me5)H2": "doublet", "Ti(C5Me5)H2⁺": "singlet", "Ti(C5Me5)H2⁻": "triplet"}, "in_ωB97M-V_eV": {"adiabatic ionisation energy": 6.58, "adiabatic electron affinity": 0.82}}, {"species": "H", "name": "hydrogen atom", "spins": {"H": "doublet", "H⁺": "singlet", "H⁻": "singlet"}, "in_ωB97M-V_eV": {"adiabatic ionisation energy": 13.45, "adiabatic electron affinity": 0.76}}], "thresholds": [{"bond dissociation energy at 0 K": "Ti(C5Me5)H3 → Ti(C5Me5)H2 + H", "eV": {"ωB97M-V": 2.37, "PBE0-D3(BJ)": 2.32, "r²SCAN-D4": 2.56, "B2GP-PLYP-D3(BJ)": 2.51}, "agreement": "They agree on its sign, and span 0.24 eV (10% of ωB97M-V's).", "of_which_eV": {"zero-point": -0.25, "spin–orbit": 0.0}}, {"dissociative ionisation": "e⁻ + Ti(C5Me5)H3 → Ti(C5Me5)H2⁺ + H + 2 e⁻", "eV": {"ωB97M-V": 8.95, "PBE0-D3(BJ)": 8.73, "r²SCAN-D4": 8.8, "B2GP-PLYP-D3(BJ)": 8.8}, "agreement": "They agree on its sign, and span 0.22 eV (2% of ωB97M-V's).", "of_which_eV": {"zero-point": -0.15, "spin–orbit": 0.0}, "dissociation_energy_of_Ti(C5Me5)H3⁺_into_these_in_ωB97M-V_eV": 1.88}, {"dissociative ionisation": "e⁻ + Ti(C5Me5)H3 → Ti(C5Me5)H2 + H⁺ + 2 e⁻", "eV": {"ωB97M-V": 15.82, "PBE0-D3(BJ)": 15.96, "r²SCAN-D4": 16.17, "B2GP-PLYP-D3(BJ)": 16.09}, "agreement": "They agree on its sign, and span 0.35 eV (2% of ωB97M-V's).", "of_which_eV": {"zero-point": -0.25, "spin–orbit": 0.0}, "dissociation_energy_of_Ti(C5Me5)H3⁺_into_these_in_ωB97M-V_eV": 8.75}, {"dissociative attachment": "e⁻ + Ti(C5Me5)H3 → Ti(C5Me5)H2⁻ + H", "eV": {"ωB97M-V": 1.55, "PBE0-D3(BJ)": 1.54, "r²SCAN-D4": 1.76, "B2GP-PLYP-D3(BJ)": 1.9}, "agreement": "They agree on its sign, and span 0.36 eV (23% of ωB97M-V's).", "of_which_eV": {"zero-point": -0.34, "spin–orbit": 0.0}, "dissociation_energy_of_Ti(C5Me5)H3⁻_into_these_in_ωB97M-V_eV": 2.65}, {"dissociative attachment": "e⁻ + Ti(C5Me5)H3 → Ti(C5Me5)H2 + H⁻", "eV": {"ωB97M-V": 1.61, "PBE0-D3(BJ)": 1.74, "r²SCAN-D4": 1.88, "B2GP-PLYP-D3(BJ)": 2.0}, "agreement": "They agree on its sign, and span 0.39 eV (24% of ωB97M-V's).", "of_which_eV": {"zero-point": -0.25, "spin–orbit": 0.0}, "dissociation_energy_of_Ti(C5Me5)H3⁻_into_these_in_ωB97M-V_eV": 2.7}, {"ion pair": "e⁻ + Ti(C5Me5)H3 → Ti(C5Me5)H2⁺ + H⁻ + e⁻", "eV": {"ωB97M-V": 8.18, "PBE0-D3(BJ)": 8.14, "r²SCAN-D4": 8.13, "B2GP-PLYP-D3(BJ)": 8.29}, "agreement": "They agree on its sign, and span 0.16 eV (2% of ωB97M-V's).", "of_which_eV": {"zero-point": -0.15, "spin–orbit": 0.0}}]}], "notes": ["In ωB97M-V the lowest dissociative ionisation here is e⁻ + Ti(C5Me5)H3 → Ti(C5Me5)H2⁺ + H + 2 e⁻, at 8.95 eV. It's the lowest in the other methods too.", "In ωB97M-V the lowest dissociative attachment here is e⁻ + Ti(C5Me5)H3 → Ti(C5Me5)H2⁻ + H, at 1.55 eV. It's the lowest in the other methods too."]}, "structures": [{"species": "Ti(C5Me5)H3", "spin": "singlet", "in_ωB97X-D3(BJ)": {"parts": [{"part": "Ti", "count": 1, "Hirshfeld_charge_e": 0.33}, {"part": "C5Me5", "count": 1, "distances_Å": {"Ti–C": [2.305, 2.306, 2.309, 2.311, 2.314]}, "Hirshfeld_charge_e": 0.15}, {"part": "H", "count": 3, "distances_Å": {"Ti–H": 1.713}, "Hirshfeld_charge_e": -0.16}], "angles_degrees": {"C5Me5–Ti–H": [108, 109], "H–Ti–H": [110]}, "zero_point_energy_eV": 6.615, "atoms_Å": "Ti 0.000 0.000 0.000; C 2.502 -1.283 1.747; C 1.933 -1.204 0.361; C 0.976 -2.083 -0.221; C 0.414 -3.338 0.382; C 0.672 -1.595 -1.528; C -0.267 -2.256 -2.495; C 1.444 -0.419 -1.747; C 1.418 0.467 -2.958; C 2.232 -0.179 -0.583; C 3.272 0.893 -0.427; H 2.462 -0.303 2.248; H 3.559 -1.598 1.720; H 1.949 -2.000 2.368; H -0.651 -3.458 0.137; H 0.503 -3.334 1.476; H 0.948 -4.222 -0.005; H -1.173 -2.621 -1.989; H -0.587 -1.562 -3.284; H 0.220 -3.122 -2.974; H 2.357 0.377 -3.529; H 1.305 1.525 -2.673; H 0.585 0.211 -3.626; H 4.247 0.534 -0.799; H 3.006 1.797 -0.992; H 3.396 1.182 0.626; H 0.658 1.515 0.456; H -0.671 -0.796 1.365; H -1.218 0.220 -1.191"}}, {"species": "Ti(C5Me5)H3⁺", "spin": "doublet", "⟨S²⟩_in_ωB97M-V": 0.76, "starts_relaxed": {"by the learned potential": 24, "by DFT": 4}, "in_ωB97X-D3(BJ)": {"parts": [{"part": "Ti", "count": 1, "Hirshfeld_charge_e": 0.5, "Hirshfeld_spin": 0.88}, {"part": "C5Me5", "count": 1, "distances_Å": {"Ti–C": [2.33, 2.335, 2.362, 2.429, 2.429]}, "Hirshfeld_charge_e": 0.7, "Hirshfeld_spin": 0.13}, {"part": "H", "count": 2, "distances_Å": {"Ti–H": 1.702}, "Hirshfeld_charge_e": -0.14, "Hirshfeld_spin": -0.01}, {"part": "H", "count": 1, "distances_Å": {"Ti–H": 2.161}, "Hirshfeld_charge_e": 0.08, "Hirshfeld_spin": 0.02}], "angles_degrees": {"C5Me5–Ti–H": [61, 108, 109], "H–Ti–H": [115, 120, 124]}, "zero_point_energy_eV": 6.742, "atoms_Å": "Ti 0.000 0.000 0.000; C -2.431 -2.563 -1.614; C -1.609 -1.457 -0.931; C -1.878 -1.267 0.545; C -1.771 -2.389 1.529; C -2.306 0.026 0.761; C -2.762 0.635 2.048; C -2.247 0.770 -0.506; C -2.627 2.211 -0.627; C -1.788 -0.068 -1.501; C -1.583 0.234 -2.952; H -3.501 -2.327 -1.521; H -2.238 -3.536 -1.141; H -2.172 -2.635 -2.679; H -2.666 -3.032 1.464; H -0.897 -3.026 1.323; H -1.692 -2.017 2.558; H -2.554 -0.020 2.903; H -2.274 1.604 2.224; H -3.849 0.813 2.004; H -3.713 2.319 -0.473; H -2.123 2.819 0.138; H -2.376 2.616 -1.614; H -0.701 -0.291 -3.352; H -2.457 -0.104 -3.533; H -1.450 1.309 -3.126; H 0.407 1.422 -0.841; H 0.272 0.043 1.679; H -0.529 -1.793 -1.082"}}, {"species": "Ti(C5Me5)H3⁻", "spin": "doublet", "⟨S²⟩_in_ωB97M-V": 0.76, "starts_relaxed": {"by the learned potential": 24, "by DFT": 2}, "in_ωB97X-D3(BJ)": {"parts": [{"part": "Ti", "count": 1, "Hirshfeld_charge_e": 0.09, "Hirshfeld_spin": 0.89}, {"part": "C5Me5", "count": 1, "distances_Å": {"Ti–C": [2.328, 2.348, 2.357, 2.437, 2.439]}, "Hirshfeld_charge_e": -0.4, "Hirshfeld_spin": 0.09}, {"part": "H", "count": 2, "distances_Å": {"Ti–H": 1.798}, "Hirshfeld_charge_e": -0.22, "Hirshfeld_spin": 0.01}, {"part": "H", "count": 1, "distances_Å": {"Ti–H": 1.833}, "Hirshfeld_charge_e": -0.26, "Hirshfeld_spin": 0.01}], "angles_degrees": {"C5Me5–Ti–H": [107, 108, 130], "H–Ti–H": [100, 110]}, "zero_point_energy_eV": 6.484, "atoms_Å": "Ti 0.000 0.000 0.000; C 2.658 -1.218 1.641; C 2.051 -1.129 0.267; C 1.103 -2.028 -0.299; C 0.569 -3.286 0.330; C 0.775 -1.537 -1.597; C -0.210 -2.162 -2.546; C 1.552 -0.363 -1.843; C 1.547 0.456 -3.103; C 2.336 -0.112 -0.694; C 3.317 1.012 -0.517; H 2.683 -0.227 2.120; H 3.691 -1.611 1.608; H 2.071 -1.881 2.293; H -0.462 -3.489 0.002; H 0.542 -3.207 1.426; H 1.187 -4.166 0.067; H -1.062 -2.602 -2.004; H -0.622 -1.409 -3.233; H 0.253 -2.965 -3.150; H 2.333 0.124 -3.808; H 1.719 1.520 -2.882; H 0.576 0.388 -3.612; H 4.316 0.743 -0.911; H 2.980 1.920 -1.038; H 3.425 1.273 0.545; H 0.701 1.321 0.998; H -1.332 -0.578 1.118; H -0.980 0.697 -1.339"}}], "run_times": ["ωB97X-D3(BJ) relaxations of a neutral species, with its vibrations, and its single points in four functionals and with spin–orbit coupling, and its ions at that structure, its Hartree–Fock orbitals and its dipole in small fields, in PySCF, 2 runs (28 to 29 atoms): 2,138 to 2,822 s each on 16 vCPUs (AMD EPYC).", "search over the ions' shapes, conformers and spins, with the learned potential OrbMol-v2, 4 runs (4 to 29 atoms): 29 to 198 s each on 4 vCPUs (AMD EPYC, Intel Xeon).", "ωB97X-D3(BJ) relaxations of a cation, with its vibrations, and its single points in four functionals and with spin–orbit coupling, in PySCF, 2 runs (28 to 29 atoms): 1,065 to 2,484 s each on 16 vCPUs (AMD EPYC, Intel Xeon).", "ωB97X-D3(BJ) relaxations of an anion, with its vibrations, and its single points in four functionals and with spin–orbit coupling, in PySCF, 2 runs (28 to 29 atoms): 2,603 to 2,906 s each on 16 vCPUs (Intel Xeon).", "ωB97X-D3(BJ) relaxations of a neutral species, with its vibrations, and its single points in four functionals and with spin–orbit coupling, and its ions at that structure, its Hartree–Fock orbitals and its dipole in small fields, in PySCF, 2 runs (1 to 4 atoms): 6 to 118 s each on 4 vCPUs (AMD EPYC).", "ωB97X-D3(BJ) relaxations of a cation, with its vibrations, and its single points in four functionals and with spin–orbit coupling, in PySCF, 2 runs (1 to 4 atoms): 4 to 225 s each on 4 vCPUs (AMD EPYC).", "ωB97X-D3(BJ) relaxations of an anion, with its vibrations, and its single points in four functionals and with spin–orbit coupling, in PySCF, 2 runs (1 to 4 atoms): 4 to 185 s each on 4 vCPUs (AMD EPYC).", "ωB97X-D3(BJ) relaxations of a neutral species, with its vibrations, and its single points in four functionals and with spin–orbit coupling, and its ions at that structure, its Hartree–Fock orbitals and its dipole in small fields, in PySCF (25 atoms): 2,127 s on 8 vCPUs (AMD EPYC).", "ωB97X-D3(BJ) relaxations of a cation, with its vibrations, and its single points in four functionals and with spin–orbit coupling, in PySCF (25 atoms): 1,708 s on 8 vCPUs (AMD EPYC).", "ωB97X-D3(BJ) relaxations of an anion, with its vibrations, and its single points in four functionals and with spin–orbit coupling, in PySCF (25 atoms): 1,566 s on 8 vCPUs (AMD EPYC)."]}